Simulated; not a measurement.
{"formula": "MgZn2Ga3", "space_group": "Cmmm", "property": "optical response and colour of a metal", "method": {"name": "r²SCAN", "program": "dft", "known_error": "In our tests on 21 metals, its reflectance near 633 nm missed the measured one by 4 percentage points in the median, but by 19 to 28 in copper, TiN and AuAl₂, and in an earlier test by 38 in VN."}, "notes": ["The spectrum is that of independent particles, without local fields or spin–orbit coupling. The free electrons' damping isn't calculated, but taken as 0.1 eV. The transitions between bands are smeared by 0.1 eV, and their lifetimes, which would smooth peaks and dips, are left out.", "A reflectance is a flat surface's at normal incidence, and the colour is that of its mirror reflection in daylight. They and ε are means over polarisations. The film is free-standing and has that mean ε, and the sunlight is AM1.5G. The sphere is far smaller than the wavelength, and a value for a range is a mean over photon energy.", "The lowest plasmon is taken as the first energy at which ε₁ rises through zero with an ε₂ under 2, or under 5 if that zero is sharp. The strongest peak of energy loss can lie far higher. Over 8 eV ε₁ often grazes zero, so the plasmon can be many eV wide, and another zero could have counted. Its energy hasn't been tested against measurement."], "values": {"unscreened_plasma_energy_of_free_electrons_eV": 9.8, "least_unscreened_plasma_energy_over_polarisations_eV": 9.51, "polarisation_of_plasmon_and_onset": "none, as they are those of the mean ε", "lowest_plasmon_eV": 13.47, "interband_onset_eV": null, "reflectance_percent": {"450 nm": 87, "550 nm": 85, "633 nm": 84, "650 nm": 84}, "permittivity_at_633_nm": {"ε1": -39, "ε2": 29}, "interband_ε2": {"0.5 eV": 104, "0.75 eV": 90, "1 eV": 53, "1.25 eV": 48, "1.5 eV": 40, "2 eV": 27, "3 eV": 8.8, "5 eV": 1.6}, "plasmonic_quality_−ε1/ε2_at_633_nm": 1.3, "colour_CIELAB": {"L*": 94, "a*": 0, "b*": -1, "C*": 1}, "sunlight_absorbed_by_an_opaque_piece_percent": 14, "daylight_through_a_10_nm_film_percent": 9, "width_of_hyperbolic_range_eV": 0.0, "absorption_of_a_small_sphere_in_water_um2_per_um3": {"400 to 700 nm": 4.0, "700 to 1350 nm": 1.5}, "mean_interband_ε2_from_800_to_2500_nm": 64}, "structure": {"cell": {"a": 4.062, "b": 12.195, "c": 4.012}, "sites": [["Mg", "2a", 0, 0, 0], ["Zn", "4i", 0, 0.328, 0], ["Ga", "2c", 0.5, 0, 0.5], ["Ga", "4j", 0, 0.1705, 0.5]], "relaxed_in": "r²SCAN", "starting_structure": "a calculated one from the Alexandria database"}, "ground_state": {"method": "r²SCAN", "program": "dft", "energy_above_hull_meV_per_atom": 90, "magnetic_order": "none"}, "notes_on_the_results": {"notes": ["The free electrons' plasma energy is 9.80 eV (10.1 along a, 9.5 along b and 9.8 along c). With the transitions between bands, the lowest plasmon lies at 13.47 eV, where the mean ε₁ rises through zero and ε₂, with the free electrons' part, is 0.28.", "The mean ε₂ of the transitions between bands is already over 1 at 0.3 eV, the lowest energy that is looked at, so no onset is given. A clear window, in which it stays under 1 just above the plasmon, is looked for only where the plasmon lies under 5 eV.", "At 633 nm, by axis, ε is −48 + 21i along a, −50 + 23i along b and −19 + 43i along c. Depending on the polarisation, it reflects 89% along a, 89% along b and 73% along c, a contrast of 16 points.", "The absorption of a small sphere of it in water has no strong, clear peak between 0.5 and 5 eV, but rises to 41 μm² per μm³ by 5 eV. The sphere's plasmon needs ε₁ near −3.5 and a small ε₂."]}, "run_times": {"this_property": ["r²SCAN single point with independent-particle optics (6 atoms, 576 k-points, 288-point k-mesh for the optics, 70 bands, k·p interpolation between the k-points): 66 s on 4 vCPUs (AMD EPYC)."]}}